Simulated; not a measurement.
{"formula": "Sc3Au4In", "space_group": "P4/mmm", "property": "Bader charges", "method": {"name": "r²SCAN, with Bader's analysis of the density", "program": "our DFT code", "known_error": "In our tests on over 100 crystals, our DFT code's and VASP's mean charges of an element differed by 0.01 e in the median, and by about 0.3 e at most, in perchlorates, where our DFT code's match a calculation with all the electrons."}, "notes": ["A Bader charge is not an oxidation state: in a salt it's usually smaller, and in an alloy it also counts how the atoms share the space.", "Our own script averages the atoms' charges, and gives any maximum of the density on a bond between two like atoms of a non-metal or metalloid to those atoms.", "Electrons between the atoms, as in an electride, count as an atom's unless the density has a maximum there.", "The values leave out spin–orbit coupling."], "values": {"mean_charges_e": {"Sc": 1.66, "Au": -1.36, "In": 0.44}, "mean_basin_volumes_Å3": {"Sc": 10.9, "Au": 25.8, "In": 18.8}}, "structure": {"cell": {"a": 4.705, "c": 6.986}, "sites": [["Sc", "1a", 0, 0, 0], ["Sc", "1b", 0, 0, 0.5], ["Sc", "1c", 0.5, 0.5, 0], ["Au", "4i", 0, 0.5, 0.2403], ["In", "1d", 0.5, 0.5, 0.5]], "relaxed_in": "r²SCAN", "starting_structure": "a calculated one from the Alexandria database"}, "ground_state": {"method": "r²SCAN", "program": "our DFT code", "energy_above_hull_meV_per_atom": 77, "magnetic_order": "none"}, "run_times": {"this_property": ["Our DFT code, r²SCAN single point with Bader charges (8 atoms, 576 k-points): 21 s on 4 vCPUs (AMD EPYC)."]}}